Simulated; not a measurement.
{"formula": "TlFe2Br8", "space_group": "C2/m", "property": "band gap", "method": {"name": "HSE06, without phonons or spin–orbit coupling, but for the values that name the coupling", "program": "dft", "known_error": "In our tests on 44 magnetic insulators of 3d metals, HSE06 missed the measured gap, mostly an edge of absorption, by 0.7 eV on average, and was usually too wide."}, "notes": ["Whether the gap is direct is judged in the zone of the magnetic cell, which is twice as large as the crystal's primitive cell and folds its bands.", "HSE06 can hold up moments and open a false gap in a compound that is really a metal, as many with one d electron or a mixed valence are.", "That is with the moments along c, and is only an estimate, since a magnet's band edges may be other states in the two methods.", "The remaining notes are on the crystal's structure and ground state.", "r²SCAN+U+rVV10 can choose the wrong magnetic order, or give one to a crystal that really has none."], "caution": "The crystal's structure or ground state is in some doubt; see the notes after the results.", "structure": {"cell": {"a": 13.702, "b": 7.89, "c": 6.671, "beta": 97.6}, "sites": [["Tl", "2a", 0, 0, 0], ["Fe", "4i", 0.1882, 0, 0.6359], ["Br", "4i", 0.1826, 0, 0.2795], ["Br", "4i", 0.3527, 0, 0.7654], ["Br", "8j", 0.0993, 0.2334, 0.7465]], "relaxed_in": "r²SCAN+U+rVV10 (U = 2.5 eV on Fe)", "starting_structure": "a calculated one from the Alexandria database"}, "values": {"band_gap_eV": 0.87, "gap_type": "indirect, but nearly direct", "least_direct_gap_eV": 0.89, "band_gap_with_spin_orbit_eV": 0.87, "sizes_of_the_largest_moments_within_atomic_spheres_μB": {"Fe": 3.87, "Tl": 0.22, "Br": 0.16}}, "ground_state": {"method": "r²SCAN+U+rVV10", "program": "dft", "energy_above_hull_meV_per_atom": 71, "band_gap_eV": 0.48, "band_gap_with_spin_orbit_eV": 0.48, "magnetic_order": "antiferromagnetic"}, "notes_on_the_results": {"notes": ["Spin–orbit coupling doesn't change the gap in r²SCAN+U+rVV10 on this structure, and so is taken not to change HSE06's.", "The coupling changes the ground state's gap by at most a third, and on average narrows its direct gaps by under a third of the least one, so the bands are taken not to be inverted by it.", "The remaining notes are on the crystal's structure and ground state.", "The crystal's relaxation moved far from the starting structure."]}, "run_times": {"this_property": ["HSE06 single point with band energies (22 atoms, 12 k-points, bands at 8 k-points, spin-polarised): 78 s on 32 vCPUs (Intel Xeon).", "PBEsol+U single point (22 atoms, 4 k-points, spin-polarised): 15 s on 4 vCPUs (Intel Xeon).", "HSE06 single point (22 atoms, 12 k-points, spin-polarised): 28 s on 32 vCPUs (Intel Xeon).", "Together these used 58 vCPU-minutes."]}}